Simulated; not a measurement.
{"formula": "Hf3Mn2Rh", "space_group": "P4/mmm", "property": "optical response and colour of a metal", "method": {"name": "r²SCAN", "program": "dft", "known_error": "In our tests on 21 metals, its reflectance near 633 nm missed the measured one by 4 percentage points in the median, but by 19 to 28 in copper, TiN and AuAl₂, and in an earlier test by 38 in VN."}, "notes": ["The spectrum is that of independent particles, without local fields or spin–orbit coupling. The free electrons' damping isn't calculated, but taken as 0.1 eV. The transitions between bands are smeared by 0.1 eV, and their lifetimes, which would smooth peaks and dips, are left out.", "A reflectance is a flat surface's at normal incidence, and the colour is that of its mirror reflection in daylight. They and ε are means over polarisations. The film is free-standing and has that mean ε, and the sunlight is AM1.5G. The sphere is far smaller than the wavelength, and a value for a range is a mean over photon energy. The dip is the lowest clear local minimum from 390 to 750 nm, and its place is only rough.", "These are the figures of the magnetic order that is given, and can change much with that order. The plasma energy and colour can be far off if the moments are false.", "The lowest plasmon is taken as the first energy at which ε₁ rises through zero with an ε₂ under 2, or under 5 if that zero is sharp. The strongest peak of energy loss can lie far higher. Over 8 eV ε₁ often grazes zero, so the plasmon can be many eV wide, and another zero could have counted. Its energy hasn't been tested against measurement.", "The remaining notes are on the crystal's structure and ground state.", "r²SCAN can give a metal moments that are too large, or that the real one lacks, and can choose the wrong order."], "caution": "The crystal's structure or ground state is in some doubt; see the notes after the results.", "values": {"unscreened_plasma_energy_of_free_electrons_eV": 3.54, "least_unscreened_plasma_energy_over_polarisations_eV": 3.06, "polarisation_of_plasmon_and_onset": "across c", "lowest_plasmon_eV": 15.99, "interband_onset_eV": null, "reflectance_percent": {"450 nm": 50, "550 nm": 50, "633 nm": 52, "650 nm": 52}, "permittivity_at_633_nm": {"ε1": 5.3, "ε2": 21}, "dip_in_reflectance": {"wavelength_nm": 480, "reflectance_percent": 49}, "interband_ε2": {"0.5 eV": 61, "0.75 eV": 33, "1 eV": 28, "1.25 eV": 28, "1.5 eV": 25, "2 eV": 21, "3 eV": 21, "5 eV": 12}, "colour_CIELAB": {"L*": 76, "a*": 2, "b*": 0, "C*": 2}, "sunlight_absorbed_by_an_opaque_piece_percent": 45, "daylight_through_a_10_nm_film_percent": 22, "width_of_hyperbolic_range_eV": 0.0, "absorption_of_a_small_sphere_in_water_um2_per_um3": {"400 to 700 nm": 11, "700 to 1350 nm": 4.8}, "mean_interband_ε2_from_800_to_2500_nm": 32}, "structure": {"cell": {"a": 3.18, "c": 9.552}, "sites": [["Hf", "1a", 0, 0, 0], ["Hf", "2g", 0, 0, 0.3238], ["Mn", "2h", 0.5, 0.5, 0.1678], ["Rh", "1d", 0.5, 0.5, 0.5]], "relaxed_in": "r²SCAN", "starting_structure": "a calculated one from the Alexandria database"}, "ground_state": {"method": "r²SCAN", "program": "dft", "energy_above_hull_meV_per_atom": 77, "magnetic_order": "ferromagnetic", "kind_of_order_is_decided_in_this_method": false}, "notes_on_the_results": {"notes": ["The free electrons' plasma energy is 3.54 eV (3.8 across c and 3.1 along c). The plasmon is given for light polarised across c, where the crystal conducts best. That polarisation's ε₁ first rises through zero at 0.96 eV, but with an ε₂ of 31 that is too damped to count as a plasmon. The lowest zero that is sharp, or has little loss, is the plasmon at 15.99 eV.", "For light polarised across c, the ε₂ of the transitions between bands is already over 1 at 0.3 eV, the lowest energy that is looked at, so no onset is given. A clear window, in which it stays under 1 just above the plasmon, is looked for only where the plasmon lies under 5 eV.", "The absorption of a small sphere of it in water has no strong, clear peak between 0.5 and 5 eV, but rises to 42 μm² per μm³ by 5 eV. The sphere's plasmon needs ε₁ near −3.5 and a small ε₂.", "From 4.59 eV to 4.99 eV, ε₁ is negative for one polarisation and positive for another, and that is the widest of several such stretches. But to count as hyperbolic it has to be larger in size than ε₂ in both, and no such range is 0.05 eV wide. Within that stretch it comes nearest at 4.62 eV, where ε is −0.55 + 12i across c and 0.47 + 9.2i along c.", "The remaining notes are on the crystal's structure and ground state.", "The magnetic order is undecided, since the lowest states are too close to rank with confidence."]}, "run_times": {"this_property": ["r²SCAN single point with independent-particle optics (6 atoms, 1,024 k-points, 124 bands, k·p interpolation between the k-points, spin-polarised): 3.0 min on 4 vCPUs (AMD EPYC)."]}}